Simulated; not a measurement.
{"material": "amorphous SiO₂/largely crystalline HfO₂ with an oxide layer of 50% Sr and 50% Ta", "family": "dipole layers between amorphous silica and largely crystalline hafnia", "design": {"dopant": "Ta", "codopant": "Sr", "share": 50}, "added_cations_1e14_per_cm2": {"Sr": 3.63, "Ta": 3.63}, "method": "Learned potentials made this structure. NEP89 quenched the two films, and PET-MAD relaxed them, and then, with every mass set to 25 u, melted the middle of the stack at 5000 K, held it at 3200 K for 4.5 ps, cooled it to 1400 K in 9 ps and then to 100 K, and relaxed it. r²SCAN at 500 eV (PAW, Γ point, dipole correction) then relaxed it for up to 12 steps, towards 0.12 eV/Å. Atoms tagged 0 stayed where the potentials put them, and those tagged 2 moved as one body. The undoped stacks' and crystalline oxides' values were calculated beforehand in the DFT code, with the same PAW files. A threshold shift is the vacuum step of a blank, which is the same stack with a layer of HfO₂, less this stack's.", "check_against_measurements": "This method missed its check: for six elements, differences between mean shifts were 0.32 V off, where 0.25 was allowed and predicting no change gives 0.44. That supports a large change's direction, and not its size. The other quantities are unchecked. Measured with Sr alone, in other stacks: the most negative of five caps of unknown dose (Kirsch et al., Applied Physics Letters, 2008), whose shifts were 0.25 to 0.6 V in size (Sivasubramani et al., VLSI Symposium 2007).", "limits": "There is no silicon channel, gate metal or fixed charge, and the layer was put at the interface by hand. The potentials have no explicit long-range electrostatics. PET-MAD's energies favour large dipoles more than r²SCAN's do, so it probably exaggerates differences between layers. The slab's free faces can set its gap. The melt's height is fixed by an assumed volume for each oxide, which the added thickness mostly repeats.", "note": "This is one small glass. Its step scatters from glass to glass by 0.6 to 1.2 V, depending on the layer, so only the mean of many is a prediction. A state's shares are as the DFT code divides it among the atoms, and another division would give other shares.", "zero_of_the_shifts": "The blank only adds HfO₂ to HfO₂, which should shift nothing, yet its vacuum step lies 0.26 ± 0.05 V from that of the stack with no layer, for an unknown cause. So the zero of these shifts is unsure by about that much, and those from the blank were mostly more negative than the measured ones.", "threshold_shift_of_all_cells_V": {"mean": -0.627, "standard_error": 0.074, "cells": 128, "mean_from_the_stack_with_no_layer": -0.362}, "r2SCAN": {"vacuum_step_hafnia_less_silica_eV": -0.097, "slab_gap_eV": 3.973, "highest_filled_state_shares": {"O": 0.95, "Si": 0.0, "Hf": 0.05, "Sr": 0.0, "Ta": 0.0}, "lowest_empty_state_shares": {"O": 0.36, "Si": 0.02, "Hf": 0.11, "Sr": 0.01, "Ta": 0.51}, "threshold_shift_V": -0.357, "largest_force_left_eV_per_angstrom": 0.098, "dopants": {"Sr": {"effective_coordination_number": 5.71, "oxygen_bond_angstrom": 2.564, "share_of_its_oxygens_on_Si": 0.5, "share_of_its_oxygens_on_Hf": 0.58}, "Ta": {"effective_coordination_number": 5.31, "oxygen_bond_angstrom": 1.963, "share_of_its_oxygens_on_Si": 0.35, "share_of_its_oxygens_on_Hf": 0.6}}, "Si_O_Si_bridges": 41, "oxygens_on_one_Si": 14, "O_O_bonds": 0}, "structure_from_the_learned_potentials": {"cell_angstrom": [10.5, 10.5, 30.0], "elements": "O O Si Si Si O O O Si O O Si O O Si O Si O Si Si O O O O O Si O Si O O O O Si O Si Si O O Si O O O O Si O O O O O O Si O O Si O O O O O O Si O Si O Si Si O O O Si Si O O O O O O O Hf O O Hf O Hf O Hf Hf O Hf O Hf Hf O O Hf O O O Hf O O O O O O Hf O O Hf O O Hf O O Hf O Hf O Hf O Hf Hf Hf O Hf O Hf O O O Hf O O O O O O O O O Hf O O Hf O O O Sr O O Sr O O Ta O Ta Ta O Ta Sr O O Sr O O O", "tags": "1110001110011001101110100001111000000010001001111010111100111110101110002211112111212211122112112221222112211121111121111221221112121211221111121111111111111111111111", "positions_angstrom": [[3.153, 9.687, 9.829], [9.405, 0.69, 10.939], [0.789, 6.465, 11.413], [5.177, 0.056, 7.114], [10.236, 8.836, 7.5], [8.065, 0.122, 8.813], [4.933, 6.274, 15.279], [0.513, 10.348, 12.88], [8.12, 1.144, 15.402], [1.141, 4.42, 7.893], [4.697, 5.555, 5.933], [8.567, 5.297, 15.331], [5.107, 10.188, 13.995], [2.021, 5.082, 5.529], [1.091, 3.98, 6.327], [1.217, 7.813, 12.182], [4.593, 9.336, 12.751], [6.965, 6.523, 7.077], [9.02, 9.968, 9.944], [4.852, 4.675, 9.772], [1.27, 6.32, 9.855], [5.476, 10.496, 8.677], [7.991, 6.777, 9.447], [4.266, 1.364, 6.715], [8.49, 2.088, 7.084], [3.159, 6.142, 6.059], [2.283, 10.496, 5.743], [4.631, 10.402, 10.029], [1.236, 5.136, 12.256], [1.385, 1.211, 10.82], [4.993, 6.179, 10.508], [9.384, 10.019, 6.704], [2.674, 8.983, 6.257], [4.204, 9.258, 6.834], [2.622, 1.268, 6.727], [8.585, 3.684, 6.74], [8.774, 4.814, 7.921], [2.877, 6.382, 7.646], [2.476, 0.701, 9.809], [6.706, 0.15, 6.508], [2.934, 7.616, 5.375], [1.292, 8.655, 7.089], [1.422, 8.759, 14.757], [8.154, 0.487, 7.235], [1.854, 2.555, 6.149], [8.391, 8.832, 10.934], [3.217, 4.571, 9.503], [4.764, 3.576, 14.921], [5.555, 3.624, 10.743], [9.471, 7.399, 7.307], [5.503, 4.969, 14.573], [7.084, 4.106, 6.15], [7.19, 6.628, 11.942], [0.174, 1.078, 11.894], [5.346, 9.98, 11.402], [4.923, 7.757, 12.682], [10.009, 3.853, 5.894], [5.543, 4.683, 8.297], [2.999, 9.59, 12.679], [9.654, 6.432, 11.426], [8.324, 7.215, 10.944], [5.296, 5.162, 12.954], [1.526, 9.084, 13.204], [2.164, 1.002, 8.287], [5.561, 6.454, 11.983], [2.068, 5.464, 8.71], [10.418, 2.531, 12.561], [3.912, 1.386, 10.292], [8.05, 1.896, 14.028], [8.352, 6.4, 7.939], [6.032, 5.204, 6.823], [10.206, 9.215, 9.08], [9.369, 3.357, 22.98], [1.863, 10.218, 22.361], [6.697, 2.045, 22.337], [6.938, 0.859, 20.078], [8.803, 10.06, 15.314], [5.25, 7.902, 18.96], [3.306, 8.618, 22.81], [3.84, 8.701, 16.929], [4.289, 10.422, 20.339], [8.821, 8.768, 19.322], [9.948, 8.701, 24.625], [5.939, 3.766, 21.68], [1.894, 1.623, 24.286], [3.075, 1.581, 22.623], [4.86, 10.302, 16.032], [4.981, 5.73, 21.818], [2.989, 2.965, 15.769], [4.123, 3.4, 22.776], [8.68, 1.438, 22.776], [0.59, 0.138, 20.546], [0.991, 4.877, 17.526], [6.804, 4.774, 23.521], [6.019, 10.444, 21.616], [3.482, 3.105, 17.776], [9.76, 7.051, 22.739], [7.206, 7.764, 24.551], [5.931, 6.638, 23.6], [0.879, 2.622, 15.82], [9.874, 10.193, 22.485], [1.499, 3.573, 22.487], [1.975, 8.669, 24.44], [2.156, 1.739, 20.791], [2.101, 10.405, 18.845], [0.62, 6.944, 24.2], [1.717, 6.833, 22.501], [3.001, 8.038, 20.9], [6.26, 7.095, 20.566], [2.49, 5.013, 20.448], [1.886, 5.048, 24.509], [3.529, 1.459, 19.163], [2.418, 2.687, 13.617], [6.63, 0.872, 16.039], [7.067, 1.21, 18.186], [5.023, 0.673, 17.944], [8.714, 5.261, 22.741], [6.809, 3.151, 18.22], [0.542, 3.417, 20.513], [5.767, 5.278, 19.533], [1.185, 6.847, 20.486], [3.017, 5.194, 22.801], [0.506, 3.406, 24.181], [8.007, 6.824, 19.519], [8.376, 8.561, 23.146], [9.89, 1.441, 24.468], [3.397, 8.821, 19.077], [10.405, 5.297, 20.947], [1.026, 2.444, 18.681], [7.373, 10.354, 23.144], [3.939, 4.603, 19.091], [9.91, 5.232, 24.521], [9.729, 0.067, 19.13], [5.39, 8.409, 22.363], [7.447, 6.862, 22.218], [7.416, 8.96, 20.854], [3.936, 6.784, 23.861], [4.302, 0.042, 23.048], [3.236, 0.994, 15.857], [0.07, 8.536, 20.451], [7.724, 4.803, 18.785], [10.026, 1.797, 21.17], [4.589, 2.915, 20.194], [0.682, 10.291, 24.074], [9.691, 4.656, 14.298], [9.442, 3.7, 19.097], [6.876, 6.25, 17.294], [0.721, 0.075, 16.576], [6.238, 8.54, 15.958], [1.933, 7.473, 18.72], [8.149, 3.637, 12.518], [7.137, 4.782, 14.695], [8.865, 4.666, 16.798], [8.209, 8.541, 16.266], [9.674, 8.193, 17.41], [5.282, 7.105, 17.017], [1.006, 3.926, 13.708], [3.886, 5.903, 17.569], [10.453, 3.429, 17.4], [1.774, 6.867, 16.352], [8.614, 6.921, 15.245], [7.579, 9.529, 17.861], [4.516, 2.397, 12.499], [8.912, 1.715, 16.752], [7.701, 4.471, 20.986], [2.046, 4.813, 14.974]]}, "structure_after_r2SCAN": {"cell_angstrom": [10.5, 10.5, 30.0], "elements": "O O Si Si Si O O O Si O O Si O O Si O Si O Si Si O O O O O Si O Si O O O O Si O Si Si O O Si O O O O Si O O O O O O Si O O Si O O O O O O Si O Si O Si Si O O O Si Si O O O O O O O Hf O O Hf O Hf O Hf Hf O Hf O Hf Hf O O Hf O O O Hf O O O O O O Hf O O Hf O O Hf O O Hf O Hf O Hf O Hf Hf Hf O Hf O Hf O O O Hf O O O O O O O O O Hf O O Hf O O O Sr O O Sr O O Ta O Ta Ta O Ta Sr O O Sr O O O", "tags": "1110001110011001101110100001111000000010001001111010111100111110101110002211112111212211122112112221222112211121111121111221221112121211221111121111111111111111111111", "positions_angstrom": [[3.129, 9.607, 9.711], [9.368, 0.697, 10.921], [0.743, 6.439, 11.357], [5.177, 0.056, 7.114], [10.236, 8.836, 7.5], [8.065, 0.122, 8.813], [5.129, 6.159, 15.295], [0.473, 10.321, 12.846], [8.112, 1.076, 15.123], [1.141, 4.42, 7.893], [4.697, 5.555, 5.933], [8.67, 5.308, 15.082], [5.01, 10.311, 13.797], [2.021, 5.082, 5.529], [1.091, 3.98, 6.327], [1.121, 7.803, 12.113], [4.538, 9.283, 12.669], [6.965, 6.523, 7.077], [9.014, 9.96, 9.943], [4.84, 4.668, 9.77], [1.232, 6.34, 9.797], [5.476, 10.496, 8.677], [7.956, 6.789, 9.43], [4.266, 1.364, 6.715], [8.49, 2.088, 7.084], [3.159, 6.142, 6.059], [2.283, 10.496, 5.743], [4.605, 10.288, 9.989], [1.256, 5.117, 12.136], [1.342, 1.098, 10.756], [4.969, 6.169, 10.504], [9.384, 10.019, 6.704], [2.674, 8.983, 6.257], [4.204, 9.258, 6.834], [2.622, 1.268, 6.727], [8.585, 3.684, 6.74], [8.774, 4.814, 7.921], [2.877, 6.382, 7.646], [2.474, 0.626, 9.793], [6.706, 0.15, 6.508], [2.934, 7.616, 5.375], [1.292, 8.655, 7.089], [1.456, 8.759, 14.668], [8.154, 0.487, 7.235], [1.854, 2.555, 6.149], [8.404, 8.823, 10.93], [3.208, 4.569, 9.493], [4.88, 3.491, 14.839], [5.557, 3.594, 10.699], [9.471, 7.399, 7.307], [5.612, 4.885, 14.493], [7.084, 4.106, 6.15], [7.141, 6.677, 11.924], [0.159, 1.043, 11.856], [5.347, 9.745, 11.288], [4.849, 7.7, 12.757], [10.009, 3.853, 5.894], [5.543, 4.683, 8.297], [2.949, 9.525, 12.524], [9.606, 6.37, 11.37], [8.295, 7.212, 10.936], [5.289, 5.127, 12.908], [1.491, 9.058, 13.115], [2.164, 1.002, 8.287], [5.523, 6.448, 11.987], [2.068, 5.464, 8.71], [10.479, 2.511, 12.479], [3.907, 1.261, 10.342], [7.996, 1.813, 13.73], [8.352, 6.4, 7.939], [6.032, 5.204, 6.823], [10.206, 9.215, 9.08], [9.455, 3.353, 22.717], [1.949, 10.214, 22.098], [6.784, 2.019, 22.117], [7.048, 0.887, 19.831], [8.691, 9.992, 15.062], [5.346, 8.065, 18.796], [3.392, 8.614, 22.547], [3.901, 8.737, 16.763], [4.335, 10.517, 20.134], [8.893, 8.804, 19.042], [10.034, 8.698, 24.362], [6.025, 3.716, 21.512], [1.98, 1.619, 24.023], [3.161, 1.577, 22.36], [4.884, 10.373, 15.863], [5.074, 5.712, 21.458], [3.057, 3.003, 15.629], [4.209, 3.396, 22.513], [8.766, 1.435, 22.512], [0.674, 0.142, 20.294], [1.032, 4.878, 17.291], [6.89, 4.77, 23.258], [6.108, 10.437, 21.351], [3.576, 3.244, 17.593], [9.846, 7.048, 22.476], [7.292, 7.76, 24.288], [6.017, 6.634, 23.336], [0.91, 2.702, 15.533], [9.96, 10.189, 22.222], [1.584, 3.57, 22.224], [2.061, 8.665, 24.177], [2.24, 1.799, 20.535], [2.177, 10.461, 18.644], [0.706, 6.94, 23.937], [1.803, 6.829, 22.238], [3.07, 8.033, 20.652], [6.391, 7.107, 20.298], [2.546, 5.054, 20.202], [1.972, 5.045, 24.246], [3.597, 1.549, 18.917], [2.545, 2.668, 13.457], [6.623, 0.952, 15.807], [7.143, 1.264, 17.935], [5.099, 0.738, 17.75], [8.8, 5.257, 22.478], [6.913, 3.217, 17.964], [0.642, 3.422, 20.259], [5.901, 5.51, 18.99], [1.216, 6.875, 20.252], [3.103, 5.19, 22.538], [0.592, 3.402, 23.918], [8.183, 6.834, 19.316], [8.462, 8.557, 22.883], [9.976, 1.437, 24.205], [3.431, 8.877, 18.874], [10.453, 5.282, 20.71], [1.116, 2.45, 18.385], [7.459, 10.35, 22.881], [4.055, 4.725, 18.888], [9.996, 5.228, 24.258], [9.857, 0.076, 18.831], [5.476, 8.405, 22.1], [7.532, 6.862, 21.969], [7.504, 8.968, 20.601], [4.022, 6.781, 23.598], [4.388, 0.038, 22.785], [3.218, 1.04, 15.787], [0.112, 8.567, 20.242], [7.864, 4.847, 18.557], [10.124, 1.798, 20.908], [4.719, 3.017, 19.943], [0.768, 10.287, 23.811], [9.772, 4.606, 14.101], [9.517, 3.664, 18.865], [7.182, 6.786, 16.995], [0.645, 0.026, 16.449], [6.167, 8.654, 15.693], [1.912, 7.584, 18.502], [8.238, 3.596, 12.301], [7.244, 4.716, 14.516], [8.926, 4.748, 16.593], [8.169, 8.41, 16.058], [9.716, 8.212, 17.151], [5.348, 7.245, 16.903], [1.112, 3.877, 13.594], [3.866, 6.107, 17.455], [10.498, 3.431, 17.153], [1.784, 6.881, 16.188], [8.735, 6.915, 14.896], [7.634, 9.575, 17.625], [4.703, 2.265, 12.51], [8.953, 1.706, 16.433], [7.694, 4.504, 20.684], [2.186, 4.832, 14.794]]}, "run_times": ["melt and quench of 2 cells with the learned potential PET-MAD, 64 runs (166 atoms): 3,141 to 6,192 s each on 4 vCPUs (AMD EPYC).", "r²SCAN relaxation, 128 runs (166 atoms): 117 to 1,399 s each on 16 vCPUs (AMD EPYC, Intel Xeon).", "HSE06 single point, 4 runs (166 atoms): 472 to 750 s each on 16 vCPUs (AMD EPYC, Intel Xeon)."]}